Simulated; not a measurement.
{"formula": "RbTlSe5", "space_group": "Cm", "property": "band gap under pressure", "method": {"name": "r²SCAN+rVV10, from cells of slightly less and more volume with the shape and atoms relaxed, at 0 K", "program": "dft", "known_error": "In our tests of r²SCAN on nine mostly stiff crystals without moments, the gap's dE/d ln V was on average 1.0 eV from the measured one and its dE/dP 7 meV per GPa, though a soft crystal's error per GPa can be many times that."}, "notes": ["The slopes leave out spin–orbit coupling, which can change them.", "The remaining notes are on the crystal's structure and ground state.", "Without spin–orbit coupling, a narrow gap in r²SCAN+rVV10 of a compound of Sb, Te, Hg or Tl can be too wide as well as too narrow."], "caution": "Some of these results are doubtful; see the notes after them.", "values": {"gap_slope_with_pressure_meV_per_GPa": -62.0, "gap_slope_with_log_volume_eV": 1.5, "least_direct_gap_slope_with_log_volume_eV": 0.79, "hydrostatic_bulk_modulus_GPa": 24.2}, "structure": {"cell": {"a": 10.733, "b": 8.403, "c": 5.012, "beta": 116.44}, "sites": [["Rb", "2a", 0, 0, 0], ["Tl", "2a", 0.3706, 0, 0.7191], ["Se", "2a", 0.6782, 0, 0.3397], ["Se", "4b", 0.0863, 0.2748, 0.595], ["Se", "4b", 0.261, 0.2682, 0.0929]], "relaxed_in": "r²SCAN+rVV10", "starting_structure": "a calculated one from the Open Quantum Materials Database"}, "ground_state": {"method": "r²SCAN+rVV10", "program": "dft", "energy_above_hull_meV_per_atom": 17, "band_gap_eV": 0.78, "band_gap_with_spin_orbit_eV": 0.72, "magnetic_order": "none"}, "notes_on_the_results": {"notes": ["With 2% less and more volume (steps of 0.02 in ln V), and the shape and atoms relaxed, the pressure changes by +0.51 and −0.45 GPa, which is a bulk modulus of 24.2 GPa. Each 1% of volume changes a by 0.18%, b by 0.51% and c by 0.20%, and the angles too.", "The r²SCAN+rVV10 gap changes by −32 meV when squeezed and by +28 meV when stretched, so dE/d ln V is 1.50 eV and dE/dP is −62.0 meV per GPa.", "The least direct gap changes by −16 meV when squeezed and by +16 meV when stretched, so its dE/d ln V is 0.79 eV and its dE/dP is −32.8 meV per GPa.", "A slope of under 1 eV in the volume is within the method's error, so even its sign is unsure."]}, "run_times": {"this_property": ["r²SCAN+rVV10 relaxation in a fixed cell, 7 runs (7 atoms, 196 k-points): from 12 s (3 steps) to 45 s (6 steps) on 16 vCPUs, summing to 2.8 min.", "r²SCAN+rVV10 single point with band energies, 3 runs (7 atoms, 120 k-points, bands at 53 k-points): 48 to 49 s each on 4 vCPUs (Intel Xeon), summing to 2.4 min.", "Together these used 55 vCPU-minutes."]}}